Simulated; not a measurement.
{"formula": "Ta4Co4Ir5", "space_group": "I4/m", "property": "relaxed structure and formation energy", "method": {"name": "r²SCAN", "program": "dft", "known_error": "On magnetic metals in our tests, it missed measured formation enthalpies by 0.08 eV per atom and volumes by 2% on average. Its competing phases and elements may have used any of our builds. Put on one zero, their energies agreed within 0.13 meV per atom in nine of ten, but about one magnetic run in fifty ended in another state."}, "notes": ["A learned potential took the relaxation's first steps, and DFT finished it. No distortion of lower symmetry was looked for, except any that an order of spins or orbitals brings, so the crystal may be unstable against one.", "The values with spin–orbit coupling rest on a further run, with no atom moved and the spins started along c. All the others leave it out.", "The hull is built from a list of measured and predicted phases of these elements, in the same method. Most of those were relaxed by a learned potential and then loosely by DFT, which in a few left the potential's cell as it was.", "In our tests the cohesive energies of 22 transition metals missed by 0.4 eV per atom on average, and a compound carries its elements' errors in proportion.", "The states at the Fermi level are averaged over about 0.1 eV.", "A label such as Ir1 counts that element's sites, in the structure's order.", "The formation energy is relative to bcc Ta, ferromagnetic fcc Co (lower in r²SCAN than its usual form) and fcc Ir.", "Our list of phases has no other structure of this formula, so none was compared.", "r²SCAN puts the magnetic metals Cr, Fe and Co too low in energy beside many of their compounds, so one that has been made can seem unstable, most of all where that element is among its competing phases. In our tests, the formation energies of CoSb, Co₂P, Zr₂Co, HfCo₂, FeGe, FeSi and Cr₃Si lay about 0.1 to 0.2 eV per atom above measured ones, but those of Pt's alloys with Cr or Fe (CrPt₃, FePt, FePt₃ and Fe₃Pt) lay about as far below.", "r²SCAN can give a metal moments that are too large, or that the real one lacks, and can choose the wrong order."], "caution": "Some of these results are doubtful; see the notes after them.", "structure": {"cell": {"a": 9.804, "c": 3.893}, "sites": [["Ta", "8h", 0.1292, 0.2411, 0], ["Co", "8h", 0.0769, 0.5957, 0], ["Ir", "2a", 0, 0, 0], ["Ir", "8h", 0.3043, 0.4442, 0]], "relaxed_in": "r²SCAN", "before_relaxation": {"source": "a calculated one from the Alexandria database", "space_group": "I4/m", "cell": {"a": 9.89, "c": 3.874}, "sites": [["Ta", "8h", 0.1301, 0.2418, 0], ["Co", "8h", 0.0743, 0.5986, 0], ["Ir", "2a", 0, 0, 0], ["Ir", "8h", 0.3035, 0.4473, 0]]}}, "values": {"formation_energy_eV_per_atom": -0.437, "energy_above_hull_meV_per_atom": 31, "cohesive_energy_eV_per_atom": 7.08, "band_gap_eV": 0.0, "states_at_fermi_level_per_eV_per_atom": 0.28, "unenhanced_sommerfeld_coefficient_mJ_per_K2_per_mol_of_atoms": 0.66, "density_g_per_cm3": 17.05, "volume_Å3_per_atom": 14.39, "magnetic_order": "ferromagnetic", "kind_of_order_is_decided_in_this_method": false, "net_moment_μB_per_formula_unit": 6.2, "formation_energy_with_spin_orbit_eV_per_atom": -0.443, "band_gap_with_spin_orbit_eV": 0.0, "states_at_fermi_level_with_spin_orbit_per_eV_per_atom": 0.27, "dimensions_of_bonding": 3, "is_polar": false, "nearest_neighbours_Å": {"Co–Co": 2.41, "Ta–Co": 2.58, "Ta–Ir": 2.63}, "neighbours": {"Ta": "4 Co (1 at 2.58, 2 at 2.66 and 1 at 3.14 Å), 6 Ir at 2.63 to 2.74 Å and 2 Ta at 3.07 Å", "Co": "5 Co (1 at 2.41 and 4 at 2.59 Å), 4 Ta (1 at 2.58, 2 at 2.66 and 1 at 3.14 Å) and 3 Ir (1 at 2.68 and 2 at 2.83 Å)", "Ir1": "4 Ta at 2.68 Å and 8 Ir at 2.79 Å [cuboctahedron]", "Ir2": "5 Ta (1 at 2.63, 2 at 2.70 and 2 at 2.74 Å), 3 Co (1 at 2.68 and 2 at 2.83 Å) and 4 Ir (2 at 2.79 and 2 at 2.82 Å) [cuboctahedron]"}, "lowest_mixture_of_other_formulas": [{"formula": "TaIr", "space_group": "Cmcm", "share_of_atoms": 0.462, "formation_energy_eV_per_atom": -0.652, "structure_is_by_analogy": true}, {"formula": "Co", "share_of_atoms": 0.308}, {"formula": "TaIr2", "space_group": "I4_1/amd", "share_of_atoms": 0.231, "formation_energy_eV_per_atom": -0.723, "structure_is_from": "our own calculations"}], "energy_above_that_mixture_meV_per_atom": 31}, "notes_on_the_results": {"notes": ["The TaIr in the mixture lies 11 meV per atom below a measured form, which is in space group Pmma (COD 1523600).", "The magnetic order is undecided, since the lowest states are too close to rank with confidence.", "Its electrons could fill whole bands, but these overlap the next by at least 1.18 eV."]}, "run_times": {"relaxation_and_ground_state": ["The learned potential PET-OMat, first guess at the structure, which DFT may not use (13 atoms): 8 s on 4 vCPUs (AMD EPYC).", "r²SCAN single point, 2 runs (13 atoms): 14 s (48 k-points, spin-polarised) and 22 s (320 k-points, light settings) on 4 vCPUs (Intel Xeon).", "r²SCAN single point, 15 runs (spin-polarised): from 9 s (13 atoms, 320 k-points, light settings) to 8.2 min (52 atoms, 80 k-points, light settings) on 16 vCPUs (Intel Xeon), summing to 27 min.", "r²SCAN relaxation, 2 runs (spin-polarised): 36 s (13 atoms, 192 k-points, 7 steps) and 3.2 min (26 atoms, 324 k-points, 6 steps) on 16 vCPUs (Intel Xeon).", "r²SCAN single point with band energies (13 atoms, 648 k-points, bands at 195 k-points, spin-polarised): 57 s on 16 vCPUs (Intel Xeon).", "r²SCAN single point with density of states (13 atoms, 162 k-points, 1,296-point k-mesh for the density of states, spin-polarised): 20 s on 16 vCPUs (Intel Xeon).", "r²SCAN+SOC single point with density of states (13 atoms, 162 k-points, 1,296-point k-mesh for the density of states): 91 s on 16 vCPUs (Intel Xeon).", "Together these used 9.0 vCPU-hours."]}}